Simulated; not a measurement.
{"formula": "K2PoCl6", "space_group": "P2_1/c", "property": "relaxed structure and formation energy", "method": {"name": "r²SCAN+rVV10", "program": "our DFT code", "known_error": "On compounds with a large volume per atom in our tests, it missed measured formation enthalpies by 0.06 eV per atom and volumes by 1.7% on average."}, "notes": ["A learned potential took the relaxation's first steps, and DFT finished it. No distortion of lower symmetry was looked for, except any that an order of spins or orbitals brings, so the crystal may be unstable against one.", "The values with spin–orbit coupling rest on a further run, with no atom moved. All the others leave it out. In our tests on six compounds, our DFT code and VASP differed by 0.01 eV per atom on average in the coupling's effect on the formation energy.", "The hull is built from a list of measured and predicted phases of these elements, in the same method. Most of those were relaxed by a learned potential and then loosely by DFT, which in a few left the potential's cell as it was.", "Without spin–orbit coupling, which lowers free atoms of Tl, Pb, Bi and Po, the cohesive energy is too high.", "The density takes Po's mass number as 209.", "A label such as Cl1 counts that element's sites, in the structure's order.", "The formation energy is relative to bcc K, simple cubic Po and Cl₂ molecules.", "Nearly all the compounds of Po from which the hull is built are copies of like elements' compounds, so a missing competing phase is likelier than usual.", "Polonium has no stable isotope, so this crystal is radioactive.", "Without spin–orbit coupling, the gap in r²SCAN+rVV10 of a compound of Pb, Bi or Po can be far wider than the real one, as it is in PbTe and Bi₂Te₃.", "With spin–orbit coupling a gap in r²SCAN+rVV10 is usually too narrow, so it needn't be nearer the real one than the gap without."], "structure": {"cell": {"a": 7.023, "b": 7.549, "c": 12.078, "beta": 124.26}, "sites": [["K", "4e", 0.2751, 0.0789, 0.7495], ["Po", "2a", 0, 0, 0], ["Cl", "4e", 0.1679, 0.0156, 0.2546], ["Cl", "4e", 0.2284, 0.707, 0.0401], ["Cl", "4e", 0.3487, 0.1884, 0.0441]], "relaxed_in": "r²SCAN+rVV10", "before_relaxation": {"source": "a guess, made by putting other elements into another crystal's structure, with its cell estimated from like compounds, by learned potentials and a fit to DFT's volumes", "space_group": "P2_1/c", "cell": {"a": 7.201, "b": 7.591, "c": 12.303, "beta": 125}, "sites": [["K", "4e", 0.2717, 0.0741, 0.7512], ["Po", "2a", 0, 0, 0], ["Cl", "4e", 0.1639, 0.018, 0.2521], ["Cl", "4e", 0.2323, 0.7117, 0.0427], ["Cl", "4e", 0.3405, 0.1918, 0.0455]]}}, "values": {"formation_energy_eV_per_atom": -1.611, "energy_above_hull_meV_per_atom": 0, "cohesive_energy_eV_per_atom": 2.96, "band_gap_eV": 3.68, "gap_is_direct": false, "least_direct_gap_eV": 3.83, "density_g_per_cm3": 3.14, "volume_Å3_per_atom": 29.4, "magnetic_order": "none", "formation_energy_with_spin_orbit_eV_per_atom": -1.548, "band_gap_with_spin_orbit_eV": 2.54, "least_direct_gap_with_spin_orbit_eV": 2.54, "dimensions_of_bonding": 3, "is_polar": false, "nearest_neighbours_Å": {"Po–Cl": 2.6, "K–Cl": 3.14}, "neighbours": {"K": "8 Cl at 3.14 to 3.43 Å [1 more Cl at 4.00 Å]", "Po": "6 Cl (2 at 2.60 and 4 at 2.61 Å) [PoCl₆ octahedron]", "Cl1": "1 Po at 2.60 Å and 2 K at 3.16 and 3.17 Å", "Cl2": "1 Po at 2.61 Å and 3 K (1 at 3.20, 1 at 3.35 and 1 at 3.43 Å)", "Cl3": "1 Po at 2.61 Å and 3 K (1 at 3.14, 1 at 3.31 and 1 at 3.40 Å)"}, "lowest_mixture_of_other_formulas": [{"formula": "K3PoCl7", "space_group": "Cm", "share_of_atoms": 0.815, "formation_energy_eV_per_atom": -1.672, "structure_is_by_analogy": true}, {"formula": "PoCl4", "space_group": "C2/c", "share_of_atoms": 0.185, "formation_energy_eV_per_atom": -0.914, "structure_is_by_analogy": true}], "energy_above_that_mixture_meV_per_atom": -79}, "notes_on_the_results": {"notes": ["Another structure of this formula, one built by analogy with a form of K₂SnCl₆, in space group P4/mnc, lies 10 meV per atom above the crystal.", "The relaxed crystal is itself among the listed phases, one built by analogy with a form of K₂TeBr₆.", "No moments survive from a start with parallel spins.", "The band gap is indirect, from Γ to the zone-boundary point k = (0.5, 0, 0). The least direct gap lies at the zone-boundary point k = (0.5, 0, 0). Here k is in the reciprocal axes of the conventional cell."]}, "run_times": {"relaxation_and_ground_state": ["The learned potential PET-MAD, first guess at the structure, which DFT may not use (18 atoms): 10 s on 4 vCPUs (AMD EPYC).", "Our DFT code, r²SCAN+rVV10 single point, 2 runs (18 atoms): 15 s (72 k-points) and 28 s (24 k-points, spin-polarised) on 16 vCPUs.", "Our DFT code, r²SCAN+rVV10 single point (18 atoms, 12 k-points): 42 s on 4 vCPUs (Intel Xeon).", "Our DFT code, r²SCAN+rVV10 relaxation (18 atoms, 24 k-points, 8 steps): 98 s on 16 vCPUs (Intel Xeon).", "Our DFT code, r²SCAN+rVV10 single point with band energies, 3 runs (18 atoms, 24 k-points): from 19 s (bands at 10 k-points) to 34 s (bands at 54 k-points) on 16 vCPUs (Intel Xeon), summing to 75 s.", "Our DFT code, r²SCAN+rVV10+SOC single point with band energies, 2 runs (18 atoms, 12 k-points): 84 s (bands at 13 k-points) and 16 min (with a search for the band edges over many further k-points) on 16 vCPUs (Intel Xeon).", "Together these used 5.8 vCPU-hours."]}}